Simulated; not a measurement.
{"formula": "GdMnO3", "space_group": "Pnma", "property": "relaxed structure and ground state", "method": {"name": "B3LYP", "program": "dft", "in_general": "The crystal is relaxed with density functional theory in a plane-wave PAW code, using B3LYP, a hybrid functional that was fitted to molecules, with a fifth of exact exchange, with spin. DFT starts from a learned potential's guess (PET-MAD or PET-OMat) where that lies near the starting structure, and from the starting structure too where the guess goes far. A few collinear magnetic orders are tried wherever a moment survives, and the relaxation keeps the starting symmetry unless such an order lowers it. All this is at 0 K, for perfectly ordered crystals, without zero-point energy, spin–orbit coupling, a Hubbard U or long-range dispersion forces. Here r²SCAN relaxes each crystal first and searches its magnetic orders. B3LYP then relaxes it again on a coarser k-mesh, and its energy is corrected to the usual mesh by the change that r²SCAN shows between the two. In HSE06, where we tested it, that leaves an error of about 2 meV per atom in an insulator, and up to 20 in a metal. Where both functionals give a crystal no moments and a gap of over 0.15 eV, and r²SCAN shows that the coarser mesh displaces its structure, that is corrected in the same way."}, "structure": {"cell": {"a": 5.998, "b": 7.431, "c": 5.386}, "sites": [["Gd", "4c", 0.0842, 0.25, 0.4855], ["Mn", "4a", 0, 0, 0], ["O", "4c", 0.4642, 0.25, 0.6073], ["O", "8d", 0.167, 0.551, 0.7075]], "relaxed_in": "B3LYP", "starting_structure": "a measured one from the Crystallography Open Database", "before_relaxation": {"space_group": "Pnma", "cell": {"a": 5.866, "b": 7.431, "c": 5.318}, "sites": [["Gd", "4c", 0.0807, 0.25, 0.4834], ["Mn", "4a", 0, 0, 0], ["O", "4c", 0.471, 0.25, 0.603], ["O", "8d", 0.1754, 0.5508, 0.7057]]}}, "values": {"volume_Å3_per_atom": 12.0, "density_g_per_cm3": 7.2, "formation_energy_eV_per_atom": -2.958, "band_gap_eV": 2.57, "least_direct_gap_eV": 2.57, "magnetic_order": "ferrimagnetic", "net_spin_moment_μB_per_formula_unit": 3.0, "largest_atomic_spin_moment_μB": 6.86}, "measured": ["Measured at an unlisted temperature: a = 5.866 Å, b = 7.431 Å and c = 5.318 Å (Mori et al., Materials Letters 54, 238, 2002; COD 1531806). The relaxed volume is 3.6% larger. In the measured cell, the relaxed fractional coordinates put every atom within 0.05 Å of its measured place."], "notes_on_the_results": {"notes": ["Relaxed GdMnO₃: space group Pnma, 20 atoms in the primitive cell, 12.00 Å³ per atom, 7.20 g/cm³", "Neighbours: Gd has 8 O at 2.31 to 2.58 Å [1 more O at 3.27 Å]. Mn has 6 O (2 at 1.90, 2 at 1.96 and 2 at 2.32 Å) [MnO₆ octahedron, uneven bonds, angles 85 to 95°]. O1 has 2 Mn at 1.96 Å (143° apart) and 2 Gd at 2.31 and 2.37 Å. O2 has 2 Mn at 1.90 and 2.32 Å and 3 Gd (1 at 2.35 and 2 at 2.58 Å). The shortest Gd–Mn distance is 3.11 Å, Mn–Mn 3.72 Å and Gd–Gd 3.85 Å.", "Formation energy: −2.958 eV per atom, from ferromagnetic hcp Gd (space group P6_3/mmc), antiferromagnetic δ-Mn (space group Im-3m, not its usual form) and O₂ molecules.", "Magnetism: ferrimagnetic, with a net moment of 3.00 μB per formula unit (μ₀M = 0.583 T). Spins are opposed in all of the Gd–Mn pairs at 3.11 Å and in all at 3.25 Å. The pairs of Mn spins that O bridges at over 140° are Mn–O–Mn at 3.72 Å (143°) and 4.03 Å (145°). The moments within atomic spheres, whose radii are about 0.4 of each atom's shortest bond and so grow with it, are Gd 6.86, Mn −3.27, O1 −0.04, O2 −0.08 μB. r²SCAN searched the magnetic orders from 37 collinear starts, and its best with opposed spins was then relaxed in B3LYP, as were parallel spins. In B3LYP it lies 11.4 meV per Gd or Mn atom below them. In r²SCAN itself, the best order with opposed spins lies 13.8 meV per Gd or Mn atom below parallel spins. The parallel state has little or no gap there.", "r²SCAN had relaxed the crystal to 11.58 Å³ per atom.", "Band gap (B3LYP): 2.57 eV, direct, at a point near k = (0, 0, 0.15). Both edges belong to the minority spin. On this structure r²SCAN's gap is 0.65 eV, and direct. Here k is in the reciprocal axes of the conventional cell."]}, "run_times": {"this_calculation": ["r²SCAN single point, 8 runs (20 atoms, spin-polarised): from 26 s (32 k-points) to 51 s (72 k-points, light settings) on 4 vCPUs (Intel Xeon), summing to 5.3 min.", "r²SCAN single point, 40 runs (spin-polarised): from 6 s (20 atoms, 72 k-points, light settings) to 72 s (40 atoms, 96 k-points) on 16 vCPUs, summing to 12 min.", "r²SCAN relaxation, 2 runs (spin-polarised): 19 s (20 atoms, 72 k-points, 6 steps) and 1.9 min (40 atoms, 36 k-points, 5 steps) on 16 vCPUs (AMD EPYC).", "B3LYP single point, 3 runs (20 atoms, spin-polarised): from 55 s (36 k-points) to 2.1 min (32 k-points) on 16 vCPUs (Intel Xeon), summing to 4.3 min.", "PBEsol+U single point, 4 runs (20 atoms, 18 k-points, spin-polarised): 7 to 20 s each on 4 vCPUs (Intel Xeon), summing to 54 s.", "PBEsol+U search for the lowest filling of the orbitals, 2 runs (20 atoms, 18 k-points, spin-polarised, light settings): 20 to 41 s each on 4 vCPUs (Intel Xeon).", "B3LYP single point, 2 runs (20 atoms, 32 k-points, spin-polarised): 3.1 to 3.9 min each on 16 vCPUs (Intel Xeon).", "B3LYP relaxation, 2 runs (20 atoms, 32 k-points, spin-polarised, 7 steps): 5.9 to 7.4 min each on 16 vCPUs (Intel Xeon).", "r²SCAN single point with band energies, 2 runs (20 atoms, 160 k-points, spin-polarised): 16 s (bands at 23 k-points) and 33 s (bands at 117 k-points) on 16 vCPUs (Intel Xeon).", "B3LYP single point with band energies (20 atoms, 36 k-points, bands at 4 k-points, spin-polarised): 61 s on 16 vCPUs (AMD EPYC).", "Together these used 11 vCPU-hours."]}}